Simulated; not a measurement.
{"material": "A free film of monoclinic (P2₁/c) ZrO2 with (001) faces, 3 layers of cations thick, at its crystal's own lattice, bare", "series": ["A free film of monoclinic (P2₁/c) ZrO2 with (001) faces, at its crystal's own lattice, bare. What changes is the thickness.", "A free film of a compound in the phase monoclinic (P2₁/c) with (001) faces, 3 layers of cations thick, at its crystal's own lattice, bare. What changes is the compound.", "A free film of ZrO2 with faces that come from the fluorite cube's {100}, 3 layers of cations thick, at its crystal's own lattice, bare. What changes is the phase and its face."], "method": "Plane-wave PAW DFT in VASP 6.6.1, with static nuclei and a 600 eV cutoff, on a neutral periodic film of Zr6O12 with 14 Å of vacuum and a dipole correction. It was cut from the crystal's r²SCAN+rVV10 structure (indexed on a cell of 5.130, 5.234 and 5.291 Å at 90.0°, 99.1° and 90.0°), with a face of 5.130 × 5.234 Å at 90.0°. Energies are on a 2×2 k-mesh that is shifted off Γ. Levels are on a 2×2 one with Γ, which can miss a band's edge, and so are HSE06's energies, as differences from r²SCAN+rVV10's. One-shot HSE06 is HSE06's energy and levels on r²SCAN+rVV10's orbitals, without self-consistency. There is no vibrational energy, substrate or electrode. The learned potential PET-MAD, with an electrostatic term of ours, relaxed 162 arrangements of a face on 1 cut between the layers of cations, with the inside held, and then 20 whole films. It also relaxed 2 starts made from the forms that like films take at another thickness or strain, in a smaller cell or in a like compound. With steps from PET-MAD, r²SCAN+rVV10 relaxed 4 structures, and this is the lowest that keeps the phase. The others ended -0.96, -0.96 and -0.96 eV from it. One that only DFT keeps may have little or no barrier against leaving its phase. No larger cell was searched, and no other phase unless this film or a like one fell into it. Every atom was free, with no symmetry. The other functionals' values are single points on that structure and on its crystal's. By our own marks, a film keeps its phase if at most a twentieth of its middle layers' bonds break, as few are new, and as vectors they lie within 0.42 Å of the crystal's on average. A bond that moves by over 1.2 Å counts as broken.", "known_errors": ["r²SCAN+rVV10's bare surface energies, as means over Wulff shapes, against 17 measured on oxides, nearly all by calorimetry on powders: 28% off on average (our mark is 25%), and 7 are too large in size; the changes between them are 79% off (mark 50%), and 37 of 49 go the right way. This missed our marks. The measurements disagree too: monoclinic ZrO2 has 3.45 J/m² by its heat of solution (Radha et al., 2009), and 1.93 by that of adsorbing water (Drazin and Castro, 2015).", "r²SCAN+rVV10's shifts of the outer atoms, against 18 from diffraction on TiO2, Al2O3, MgO and ZnO: 64% off on average (our mark is 40%), and 12 are too large in size; 16 of 18 have the right sign. This missed our marks.", "The crystals' ionisation energies in HSE06, one-shot or self-consistent, against 9 from photoemission on oxides and GaN: 7% off on average (our mark is 10%), and 3 are too large in size; the changes between them are 71% off (mark 50%), and 24 of 27 go the right way. This missed our marks.", "A search with twice the effort, from another seed, found a lower form, by over 0.02 J/m², in 0 of 40 bare films that keep their phase. The largest gain was 0.00 J/m², or 0% of their mean surface energy.", "The records give the forms so found, but a film with no such start may have missed as much.", "In PBEsol, Quantum ESPRESSO's energies for each area differ from VASP's by 1.1% on average, in 82 of our bare films.", "On average over the 319 of our bare ZrO2 films that had both, one-shot HSE06 differs from self-consistent HSE06 by 0.2% in the energy for each area, +0.05 eV (+0.6%) in the ionisation energy and +0.12 eV (+2.4%) in the gap."], "doubts": ["Some of these results are doubtful; see the notes after them."], "thickness_at_the_crystal's_density_nm": 0.78, "r²SCAN+rVV10_phase": "Of the 28 bonds that its middle has as cut, it has broken 0, and it has made 0 new. As vectors they lie 0.23 Å from the crystal's. The coordination there is 6.3. So it keeps its phase. It is only metastable, as another film that was found lies 0.96 eV a cell (161 meV per cation) lower in r²SCAN+rVV10, at the same lattice. Of the 28 bonds that that one's middle has as cut, it has broken 4, and it has made 0 new. As vectors they lie 0.59 Å from the crystal's. The coordination there is 5.5. So it has left its phase, as it was cut. Of the compound's crystals that we calculated, each turned and strained to fit, the nearest to its middle is tetragonal (P4₂/nmc), with the atoms a root-mean-square 0.27 Å off, and the next is cubic P-43m (the rhombohedral R3m phase before any strain), at 0.36 Å. That is no close fit.", "energies": {"about": "The film's energy over that of its crystal, for the area of its two faces, so it's their mean.", "surface_energy_J_per_m2": {"r²SCAN+rVV10": 2.016, "r²SCAN": 1.787, "PBEsol": 1.712, "LDA": 1.983, "one-shot HSE06": 1.677, "HSE06": 1.677, "spread_as_percent_of_the_main_value": 17}, "the_compound's_usual_phase": "monoclinic (P2₁/c)", "the_film's_energy_over_that_phase's_crystal_meV_per_cation": {"r²SCAN+rVV10": 1126.3, "r²SCAN": 998.1, "PBEsol": 956.1, "LDA": 1107.8, "one-shot HSE06": 936.5, "HSE06": 936.5}}, "r²SCAN+rVV10_stress": {"about": "The film's stress beyond its crystal's, as the mean of its two faces. It's positive where a face would shrink, and x is along the cell's first axis.", "surface_stress_N_per_m": {"xx": 2.04, "yy": 2.0, "xy": 3.71}}, "levels_eV": {"the_top's_vacuum_over_the_bottom's": {"r²SCAN+rVV10": -0.23, "r²SCAN": -0.23, "PBEsol": -0.24, "LDA": -0.23, "HSE06": -0.21}, "about_the_edges": "Against the vacuum beside each face. The film's own edges are its last filled and first empty levels, wherever in the film they lie. The crystal's edges are those of the bulk, placed by the mean potential at the middle layers' cations, so they leave out surface states and confinement.", "the_film's_own_edges": {"r²SCAN+rVV10": {"top": {"ionisation_energy": 7.08, "electron_affinity": 3.15}, "bottom": {"ionisation_energy": 7.31, "electron_affinity": 3.38}, "gap": 3.93}, "one-shot HSE06": {"top": {"ionisation_energy": 7.84, "electron_affinity": 2.72}, "bottom": {"ionisation_energy": 8.07, "electron_affinity": 2.95}, "gap": 5.12}, "HSE06": {"top": {"ionisation_energy": 7.8, "electron_affinity": 2.8}, "bottom": {"ionisation_energy": 8.02, "electron_affinity": 3.02}, "gap": 5.0}}, "the_crystal's_edges": {"r²SCAN+rVV10": {"top": {"ionisation_energy": 7.44, "electron_affinity": 3.3}, "bottom": {"ionisation_energy": 7.67, "electron_affinity": 3.53}, "gap": 4.14}, "one-shot HSE06": {"top": {"ionisation_energy": 8.18, "electron_affinity": 2.86}, "bottom": {"ionisation_energy": 8.4, "electron_affinity": 3.09}, "gap": 5.31}, "HSE06": {"top": {"ionisation_energy": 8.18, "electron_affinity": 2.95}, "bottom": {"ionisation_energy": 8.39, "electron_affinity": 3.17}, "gap": 5.22}}}, "r²SCAN+rVV10_structure": {"about": "Coordinations are Hoppe's effective ones, with their weighted bond lengths. An anion's charge is Bader's, with its hydrogens'. A face's anions are those down to 1.2 Å under its outer layer of cations.", "space_group_within_0.05_A": "P1", "its_cut_leaves_two_like_faces": true, "the_crystal": {"coordination": 6.7, "bond_A": 2.143, "bader_charge_e": 2.67, "anions": ["4 O on 3 cations at 2.10 Å, -1.31 e", "4 O on 4 cations at 2.21 Å, -1.36 e"]}, "layers_of_cations_from_the_top": {"coordination": [4.9, 6.3, 4.9], "bond_A": [2.064, 2.132, 2.069], "bader_charge_e": [2.58, 2.67, 2.6]}, "spacings_between_them_A": [2.636, 2.662], "their_changes_from_the_crystal's_percent": [0.9, 1.9], "each_face's_anions_and_any_foreign_ones_inside": {"top": ["2 O on 2 cations at 1.99 Å, -1.23 e", "1 O on 3 cations at 2.15 Å, -1.35 e", "1 O on 4 cations at 2.23 Å, -1.37 e"], "bottom": ["2 O on 2 cations at 2.04 Å, -1.28 e", "1 O on 3 cations at 2.06 Å, -1.29 e", "1 O on 4 cations at 2.26 Å, -1.37 e"]}, "cell_A": [[5.13, 0.0, 0.0], [0.0, 5.234, 0.0], [0.0, 0.0, 21.4]], "fractional_positions": {"O": "0.6266 0.8654 0.6740; 0.4272 0.3919 0.6556; 0.0813 0.8306 0.6006; 0.7377 0.2640 0.5662; 0.6229 0.7554 0.5502; 0.2578 0.1970 0.5263; 0.1778 0.6868 0.4703; 0.7873 0.2292 0.4462; 0.7184 0.7435 0.4217; 0.3213 0.2956 0.4039; 0.2568 0.8018 0.3413; 0.8037 0.2902 0.3260", "Zr": "0.7766 0.5821 0.6296; 0.4151 0.0642 0.6133; 0.9481 0.9627 0.5086; 0.5019 0.4578 0.4880; 0.0287 0.5346 0.3793; 0.5651 0.0447 0.3685"}}, "notes_on_the_results": {"doubts": ["Any faces with which it leaves its phase are passed over, so its faces needn't be those that it has at other thicknesses.", "No barrier towards the lower film was calculated, so this one may only rest on a shoulder on the way there."]}, "run_times": ["a crystal's r²SCAN+rVV10 relaxation in VASP, with steps from PET-MAD, 10 runs (12 to 24 atoms): 274 to 1,537 s each on 16 vCPUs (AMD EPYC, Intel Xeon).", "a search of the faces with the learned potential PET-MAD, 2 runs (18 atoms): 95 to 238 s each on 16 vCPUs (AMD EPYC, Intel Xeon).", "a film's r²SCAN+rVV10 relaxation in VASP, with steps from PET-MAD, 4 runs (18 atoms): 284 to 1,417 s each on 8 vCPUs (AMD EPYC, Intel Xeon).", "relaxations with the learned potential PET-MAD (18 atoms): 34 s on 8 vCPUs (AMD EPYC).", "a film's single points in VASP, in r²SCAN+rVV10, r²SCAN, PBEsol and the LDA, with Bader's charges by critic2 (18 atoms): 456 s on 8 vCPUs (AMD EPYC).", "a film's one-shot HSE06 single point in VASP, after one in r²SCAN+rVV10 (18 atoms): 126 s on 16 vCPUs (AMD EPYC).", "a film's HSE06 single point in VASP, after one in r²SCAN+rVV10 (18 atoms): 774 s on 16 vCPUs (AMD EPYC).", "a crystal's single points in VASP, in r²SCAN+rVV10, r²SCAN, PBEsol and the LDA, with Bader's charges by critic2 (12 atoms): 157 s on 8 vCPUs (Intel Xeon).", "a crystal's one-shot HSE06 single point in VASP, after one in r²SCAN+rVV10, 2 runs (12 atoms): 108 to 197 s each on 8 vCPUs (AMD EPYC, Intel Xeon).", "a crystal's HSE06 single point in VASP, after one in r²SCAN+rVV10 (12 atoms): 645 s on 16 vCPUs (Intel Xeon).", "a crystal's single points in VASP, in r²SCAN+rVV10, r²SCAN, PBEsol and the LDA, with Bader's charges by critic2 (12 atoms): 179 s on 16 vCPUs (AMD EPYC).", "a crystal's HSE06 single point in VASP, after one in r²SCAN+rVV10 (12 atoms): 1,148 s on 32 vCPUs (AMD EPYC).", "a crystal's r²SCAN+rVV10 relaxation in VASP, with steps from PET-MAD, 2 runs (12 atoms): 330 to 446 s each on 8 vCPUs (Intel Xeon)."]}